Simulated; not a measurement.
{"formula": "HgCdTe2", "space_group": "P3m1", "property": "Bader charges", "method": {"name": "r²SCAN+rVV10, with Bader's analysis of the density", "program": "our DFT code", "known_error": "In our tests on over 100 crystals, our DFT code's and VASP's mean charges of an element differed by 0.01 e in the median, and by about 0.3 e at most, in perchlorates, where our DFT code's match a calculation with all the electrons."}, "notes": ["Sites are numbered by element in the order of the structure's list, and are given only where an element's atoms differ by 0.05 e or more.", "A Bader charge is not an oxidation state: in a salt it's usually smaller, and in an alloy it also counts how the atoms share the space.", "Our own script averages the atoms' charges, and gives any maximum of the density on a bond between two like atoms of a non-metal or metalloid to those atoms.", "The values leave out spin–orbit coupling.", "The remaining notes are on the crystal's structure and ground state.", "With spin–orbit coupling a gap in r²SCAN+rVV10 is usually too narrow, so it needn't be nearer the real one than the gap without."], "caution": "The crystal's structure or ground state is in some doubt; see the notes after the results.", "values": {"mean_charges_e": {"Hg": 0.19, "Cd": 0.6, "Te": -0.39}, "charges_of_unlike_sites_e": {"Te1": -0.5, "Te2": -0.29}, "mean_basin_volumes_Å3": {"Hg": 29.7, "Cd": 24.6, "Te": 42.1}}, "structure": {"cell": {"a": 4.606, "c": 7.556}, "sites": [["Hg", "1a", 0, 0, 0], ["Cd", "1b", "1/3", "2/3", 0.4985], ["Te", "1a", 0, 0, 0.3747], ["Te", "1b", "1/3", "2/3", 0.8731]], "relaxed_in": "r²SCAN+rVV10", "starting_structure": "a calculated one from the Open Quantum Materials Database"}, "ground_state": {"method": "r²SCAN+rVV10", "program": "our DFT code", "energy_above_hull_meV_per_atom": 9, "magnetic_order": "none"}, "notes_on_the_results": {"notes": ["The remaining notes are on the crystal's structure and ground state.", "In r²SCAN+rVV10, a gap as narrow as this crystal's is often half the real one, or less."]}, "run_times": {"this_property": ["Our DFT code, r²SCAN+rVV10 single point with Bader charges (4 atoms, 320 k-points): 12 s on 4 vCPUs (AMD EPYC)."]}}